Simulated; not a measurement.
{"material": "amorphous Sc₀.₇Mg₀.₃O₁.₃₅ on monolayer WS₂", "family": "amorphous insulators on monolayer channels", "design": {"channel": "WS2", "host": "Sc", "guest": "Mg", "share": 0.3, "nitrogen": 0}, "what": "one periodic stack of amorphous Sc₀.₇Mg₀.₃O₁.₃₅ and monolayer WS₂, with two interfaces", "formula": "Mg16Sc38W12H8O77S24", "method": "A stack is periodic, with one perfect trigonal prismatic sheet of 12 formula units between the two faces of a film of the insulator. The film was melted and quenched alone by the learned potential PET-MAD, with every mass set to 25 u, and four hydrogens on each face, which extra anions balance (two H₂O in an oxide). Restraints kept it within 21 Å, the anions apart, and each hydrogen on an anion near its face. That potential, with D3's dispersion, laid the sheet on the film and set the stack's height. Then r²SCAN+rVV10 relaxed its atoms for up to about eight steps at Γ, and r²SCAN at one other k-point lined up the sheet and the film's middle by the potentials at their atoms. The insulator's edges are medians over 6 cells of the glass alone, which PET-MAD quenched and r²SCAN relaxed. They are from PBE0 with 1/ε∞ of exact exchange, in one snapshot of PET-MAD's zero-point and 300 K vibrations. The sheet is cut from the 2H crystal, as r²SCAN+rVV10 relaxes that. Its edges are the free sheet's in HSE06, each moved as spin–orbit coupling moves r²SCAN's. The code is our DFT code, but for the crystal, the spin–orbit shifts and the glass's ε∞, which are VASP's.", "check_against_measurements": {"summary": "This method failed its check, against 20 barriers for holes by photoemission on MoS₂ and WS₂ of one or more layers. A change of insulator was 1.31 eV off (root mean square), where 0.5 was allowed and predicting no change gives 1.28. The values were 1.0 eV off, and the worst, one each of TiO₂ and ZnO, 2.5 eV. Three changes of channel on silica were 0.95 eV off, against 0.57. Six conduction edges by internal photoemission were from 0.4 eV too low to 1.4 eV too high. These figures are from before hydrogen was tethered to the anions in the melt. The channel's gap, which the barrier for electrons subtracts, is unchecked, as are the density, the permittivity and the bonds.", "properties": {}}, "caveats": ["The barriers rest on the dipoles of the film's faces, which the potential and the assumed amount of hydrogen set, and the standard errors leave that out. The potential feels no long-range field, and nothing keeps a film unpolarised. So a stack's barriers are for the film's middle, between faces whose own can differ by 2 eV. An insulator that is grown on a sheet may meet it quite differently, and its screening of the sheet's gap isn't included.", "A stack has a gap if r²SCAN gives it over 0.3 eV at its one k-point. The others are averaged in, and the mean is unsound if they are the majority.", "By our own rule, a cell is partly crystallised if its cations' strongest Bragg peak is over half a perfect crystal's. Glassy ones have 0.15 to 0.4 of it, and some lie between.", "The hybrid's gaps of these glasses can miss those of real films by about 2 eV either way. Silica's is 9.9 eV against a measured 8.9 (Afanas'ev and Stesmans, 2000).", "The quick quench leaves defects in some films, such as molecules of water, or silicon with under four anions."], "this_stack": {"electron_barrier_ev": 2.49, "hole_barrier_ev": 1.263, "r2scan_gap_at_one_k_point_ev": 2.183}, "mean_of_all_stacks": {"electron_barrier_ev": 2.591, "hole_barrier_ev": 1.164, "percent_with_a_gap": 100.0}, "partly_crystallised": false, "strongest_bragg_peak_of_the_cations": 0.337, "closest_pair_across_without_hydrogen": {"atoms": "S–Mg", "angstrom": 2.75}, "hydrogens_on_no_anion": 0, "oxygens_with_two_or_more_hydrogens": 0, "quench_ps": 14.7, "structure_from_learned_potential": {"lattice_angstrom": [[10.97, 0.0, 0.0], [-5.485, 9.5, 0.0], [0.0, 0.0, 23.831]], "sites_fractional": [["W", 0.1744, 0.6563, 0.0714], ["S", 0.8397, 0.3202, 0.0083], ["S", 0.8405, 0.3218, 0.1383], ["W", 0.3407, 0.9901, 0.0721], ["S", 0.0045, 0.6559, 0.0081], ["S", 0.0079, 0.6559, 0.1379], ["W", 0.1745, 0.1559, 0.0721], ["S", 0.8406, 0.8213, 0.006], ["S", 0.8383, 0.8199, 0.1357], ["W", 0.3408, 0.4898, 0.0712], ["S", 0.0074, 0.1559, 0.0065], ["S", 0.0067, 0.1555, 0.1368], ["W", 0.5077, 0.8227, 0.0713], ["S", 0.1729, 0.4889, 0.0057], ["S", 0.1752, 0.4905, 0.1371], ["W", 0.5073, 0.322, 0.0714], ["S", 0.1736, 0.9894, 0.0069], ["S", 0.1738, 0.9902, 0.1383], ["W", 0.6718, 0.6543, 0.0713], ["S", 0.34, 0.322, 0.0058], ["S", 0.342, 0.3239, 0.1366], ["W", 0.8394, 0.9883, 0.0713], ["S", 0.5072, 0.656, 0.0053], ["S", 0.506, 0.6556, 0.137], ["W", 0.6724, 0.1543, 0.0725], ["S", 0.3407, 0.8239, 0.0057], ["S", 0.3407, 0.8223, 0.137], ["W", 0.839, 0.4879, 0.073], ["S", 0.5074, 0.1554, 0.0061], ["S", 0.5068, 0.1567, 0.1379], ["W", 0.0079, 0.8236, 0.0725], ["S", 0.6741, 0.4888, 0.0063], ["S", 0.6724, 0.4888, 0.1375], ["W", 0.0078, 0.3231, 0.0724], ["S", 0.6743, 0.9896, 0.0058], ["S", 0.6736, 0.9881, 0.1374], ["O", 0.9618, 0.4833, 0.5001], ["Sc", 0.316, 0.452, 0.4118], ["O", 0.8123, 0.1933, 0.5429], ["O", 0.1859, 0.4566, 0.4841], ["O", 0.6529, 0.3375, 0.3796], ["Mg", 0.493, 0.6039, 0.5888], ["Sc", 0.2593, 0.9726, 0.3076], ["O", 0.6868, 0.9784, 0.7631], ["O", 0.8422, 0.6504, 0.4587], ["Mg", 0.0422, 0.1335, 0.253], ["O", 0.4053, 0.0409, 0.5888], ["Sc", 0.1912, 0.9756, 0.6134], ["O", 0.3758, 0.4499, 0.3333], ["O", 0.9633, 0.5527, 0.7287], ["O", 0.4895, 0.7321, 0.744], ["O", 0.159, 0.0781, 0.2953], ["O", 0.6869, 0.4453, 0.716], ["Mg", 0.9933, 0.9239, 0.7044], ["Sc", 0.0819, 0.4464, 0.7369], ["Mg", 0.6863, 0.0701, 0.4589], ["Sc", 0.6169, 0.108, 0.7969], ["O", 0.74, 0.804, 0.8564], ["O", 0.1602, 0.0953, 0.6679], ["O", 0.8402, 0.2814, 0.768], ["Sc", 0.0761, 0.6656, 0.6574], ["O", 0.1222, 0.7142, 0.8863], ["Sc", 0.1619, 0.0889, 0.4836], ["O", 0.5003, 0.4797, 0.4476], ["Sc", 0.8367, 0.4331, 0.821], ["O", 0.2213, 0.626, 0.7025], ["O", 0.3733, 0.1173, 0.468], ["O", 0.8474, 0.2587, 0.4266], ["O", 0.3907, 0.675, 0.5476], ["Sc", 0.8261, 0.7725, 0.6012], ["Sc", 0.8123, 0.4347, 0.4318], ["Mg", 0.0565, 0.6102, 0.3023], ["O", 0.0429, 0.2662, 0.6904], ["Sc", 0.9276, 0.3002, 0.342], ["O", 0.2498, 0.1501, 0.5597], ["O", 0.1437, 0.443, 0.3731], ["Sc", 0.6488, 0.5328, 0.5083], ["O", 0.5322, 0.5218, 0.7785], ["O", 0.014, 0.892, 0.8925], ["O", 0.9843, 0.5644, 0.3816], ["Sc", 0.3773, 0.8304, 0.7174], ["Mg", 0.0847, 0.0967, 0.3694], ["Sc", 0.5065, 0.333, 0.7665], ["O", 0.035, 0.9362, 0.4186], ["O", 0.0192, 0.4302, 0.2772], ["Sc", 0.5805, 0.8035, 0.8263], ["O", 0.994, 0.7971, 0.6458], ["O", 0.4861, 0.418, 0.5716], ["O", 0.9971, 0.8747, 0.5398], ["Sc", 0.7986, 0.3721, 0.5617], ["Sc", 0.19, 0.2181, 0.7403], ["Mg", 0.4627, 0.2173, 0.5461], ["Sc", 0.9979, 0.6858, 0.5241], ["O", 0.0702, 0.5046, 0.8187], ["O", 0.4971, 0.9267, 0.5035], ["Mg", 0.0371, 0.766, 0.3979], ["Sc", 0.3514, 0.8431, 0.8778], ["O", 0.645, 0.2964, 0.622], ["Sc", 0.9203, 0.8911, 0.8183], ["O", 0.2079, 0.3174, 0.2426], ["O", 0.8633, 0.9617, 0.2453], ["Sc", 0.4639, 0.2877, 0.4141], ["O", 0.3725, 0.6908, 0.417], ["Mg", 0.2514, 0.5186, 0.8374], ["O", 0.961, 0.1415, 0.3308], ["O", 0.3121, 0.4969, 0.6304], ["O", 0.3934, 0.6845, 0.8702], ["Mg", 0.5541, 0.0938, 0.6515], ["O", 0.2506, 0.8505, 0.3716], ["Sc", 0.4068, 0.5344, 0.7159], ["Sc", 0.3585, 0.9346, 0.4479], ["Sc", 0.5785, 0.1532, 0.3328], ["O", 0.8737, 0.6372, 0.8196], ["Sc", 0.8705, 0.1303, 0.737], ["O", 0.8468, 0.9588, 0.6412], ["Sc", 0.9875, 0.2741, 0.4911], ["O", 0.5345, 0.0116, 0.3957], ["O", 0.2411, 0.4193, 0.7689], ["O", 0.6726, 0.7266, 0.5331], ["Mg", 0.289, 0.0091, 0.7882], ["Sc", 0.8018, 0.3636, 0.6872], ["O", 0.9538, 0.4448, 0.6258], ["Sc", 0.2185, 0.4659, 0.2892], ["Mg", 0.5914, 0.4418, 0.6442], ["O", 0.4366, 0.9752, 0.2866], ["O", 0.7618, 0.1596, 0.668], ["O", 0.0905, 0.2944, 0.5735], ["O", 0.8064, 0.5794, 0.5734], ["O", 0.1589, 0.7676, 0.4685], ["O", 0.5992, 0.823, 0.3176], ["Mg", 0.7671, 0.0057, 0.3023], ["Mg", 0.7338, 0.6189, 0.7602], ["O", 0.2543, 0.8615, 0.6628], ["O", 0.6244, 0.6542, 0.6521], ["O", 0.2727, 0.6821, 0.2816], ["Sc", 0.0804, 0.7039, 0.7926], ["O", 0.1604, 0.6926, 0.5772], ["O", 0.8076, 0.812, 0.74], ["O", 0.7473, 0.1723, 0.3009], ["Sc", 0.9059, 0.1636, 0.6139], ["Sc", 0.6647, 0.8411, 0.6928], ["Sc", 0.262, 0.2931, 0.6164], ["Sc", 0.1866, 0.5142, 0.5699], ["O", 0.6526, 0.3467, 0.4977], ["Mg", 0.9252, 0.6857, 0.9017], ["Mg", 0.3251, 0.2757, 0.2926], ["O", 0.7068, 0.9002, 0.4449], ["O", 0.0862, 0.8822, 0.7691], ["O", 0.5549, 0.9676, 0.8581], ["O", 0.2951, 0.8263, 0.7951], ["Sc", 0.5234, 0.7626, 0.4798], ["O", 0.9786, 0.0907, 0.4849], ["O", 0.2383, 0.2377, 0.4203], ["O", 0.85, 0.478, 0.9035], ["O", 0.5173, 0.8851, 0.6475], ["Sc", 0.4256, 0.8298, 0.3428], ["O", 0.3963, 0.3458, 0.689], ["O", 0.0019, 0.0814, 0.7761], ["O", 0.404, 0.1796, 0.3377], ["O", 0.3115, 0.0096, 0.8741], ["O", 0.4771, 0.0674, 0.7353], ["O", 0.3144, 0.195, 0.7905], ["Sc", 0.8609, 0.8722, 0.4715], ["O", 0.0455, 0.783, 0.3005], ["O", 0.631, 0.2923, 0.8206], ["Sc", 0.3836, 0.8465, 0.5826], ["Sc", 0.1487, 0.5848, 0.4341], ["H", 0.8161, 0.9043, 0.2135], ["H", 0.3075, 0.7335, 0.2468], ["H", 0.6086, 0.743, 0.3268], ["H", 0.9844, 0.8067, 0.2801], ["H", 0.8099, 0.4082, 0.9324], ["H", 0.1163, 0.9369, 0.8924], ["H", 0.0969, 0.6164, 0.8894], ["H", 0.3578, 0.1025, 0.8898]]}, "structure_after_r2scan": {"lattice_angstrom": [[10.97, 0.0, 0.0], [-5.485, 9.5, 0.0], [0.0, 0.0, 23.831]], "sites_fractional": [["W", 0.1794, 0.6267, 0.0755], ["S", 0.8455, 0.2933, 0.0105], ["S", 0.8459, 0.2919, 0.1427], ["W", 0.3462, 0.9605, 0.0765], ["S", 0.0108, 0.6257, 0.0115], ["S", 0.0137, 0.6264, 0.1427], ["W", 0.1798, 0.1265, 0.0761], ["S", 0.845, 0.7901, 0.0099], ["S", 0.8446, 0.7916, 0.1409], ["W", 0.3455, 0.4596, 0.0759], ["S", 0.0132, 0.1269, 0.0099], ["S", 0.0115, 0.1259, 0.1405], ["W", 0.513, 0.793, 0.0752], ["S", 0.1792, 0.4598, 0.0096], ["S", 0.1796, 0.4613, 0.1416], ["W", 0.5116, 0.2917, 0.0764], ["S", 0.1794, 0.9596, 0.0107], ["S", 0.1797, 0.9602, 0.1428], ["W", 0.6775, 0.625, 0.0762], ["S", 0.3457, 0.2925, 0.0101], ["S", 0.3461, 0.2932, 0.1421], ["W", 0.8449, 0.9588, 0.075], ["S", 0.5123, 0.6256, 0.0096], ["S", 0.5114, 0.6264, 0.142], ["W", 0.6795, 0.126, 0.0761], ["S", 0.3463, 0.7949, 0.0096], ["S", 0.3466, 0.7929, 0.1413], ["W", 0.8453, 0.4587, 0.0772], ["S", 0.5126, 0.1262, 0.0102], ["S", 0.5132, 0.1262, 0.1425], ["W", 0.0131, 0.7933, 0.0767], ["S", 0.6777, 0.458, 0.0115], ["S", 0.6778, 0.4587, 0.1427], ["W", 0.0128, 0.2941, 0.076], ["S", 0.6792, 0.96, 0.0092], ["S", 0.6788, 0.9587, 0.1414], ["O", 0.9616, 0.491, 0.4991], ["Sc", 0.3141, 0.4577, 0.4099], ["O", 0.8143, 0.2051, 0.5435], ["O", 0.1849, 0.4636, 0.4819], ["O", 0.6514, 0.3386, 0.378], ["Mg", 0.4943, 0.6139, 0.5872], ["Sc", 0.2531, 0.9758, 0.3063], ["O", 0.6866, 0.9892, 0.7623], ["O", 0.8431, 0.6572, 0.4572], ["Mg", 0.0331, 0.1312, 0.2554], ["O", 0.4049, 0.0481, 0.5876], ["Sc", 0.1913, 0.9841, 0.6133], ["O", 0.3704, 0.4551, 0.3302], ["O", 0.9629, 0.5626, 0.7286], ["O", 0.4905, 0.7426, 0.7428], ["O", 0.1544, 0.0828, 0.2961], ["O", 0.6866, 0.4553, 0.7155], ["Mg", 0.9922, 0.9338, 0.7036], ["Sc", 0.0813, 0.4551, 0.7356], ["Mg", 0.6835, 0.0755, 0.4543], ["Sc", 0.6195, 0.1207, 0.7961], ["O", 0.7438, 0.8194, 0.8574], ["O", 0.1613, 0.1055, 0.6674], ["O", 0.8432, 0.2929, 0.7673], ["Sc", 0.0766, 0.6753, 0.6567], ["O", 0.1228, 0.7237, 0.8872], ["Sc", 0.1613, 0.0951, 0.4836], ["O", 0.5003, 0.4866, 0.4448], ["Sc", 0.8417, 0.4448, 0.8207], ["O", 0.2207, 0.6355, 0.7016], ["O", 0.3717, 0.1227, 0.4666], ["O", 0.8454, 0.2651, 0.4259], ["O", 0.3916, 0.6829, 0.5448], ["Sc", 0.8273, 0.7821, 0.5994], ["Sc", 0.8097, 0.4407, 0.4307], ["Mg", 0.0488, 0.6136, 0.3003], ["O", 0.0437, 0.2763, 0.6892], ["Sc", 0.9205, 0.3032, 0.3412], ["O", 0.2508, 0.1593, 0.5594], ["O", 0.1387, 0.4455, 0.3709], ["Sc", 0.6476, 0.541, 0.5063], ["O", 0.5334, 0.534, 0.7781], ["O", 0.016, 0.9025, 0.8941], ["O", 0.981, 0.5685, 0.3798], ["Sc", 0.3777, 0.84, 0.7164], ["Mg", 0.0827, 0.1038, 0.3704], ["Sc", 0.5081, 0.3453, 0.7668], ["O", 0.0353, 0.9419, 0.4181], ["O", 0.0104, 0.4325, 0.2752], ["Sc", 0.5839, 0.8155, 0.8249], ["O", 0.9929, 0.8062, 0.645], ["O", 0.4881, 0.4291, 0.5702], ["O", 0.9982, 0.8836, 0.5383], ["Sc", 0.7989, 0.3825, 0.5607], ["Sc", 0.191, 0.2285, 0.7399], ["Mg", 0.4636, 0.2259, 0.5452], ["Sc", 0.9991, 0.6941, 0.5224], ["O", 0.0712, 0.5163, 0.8187], ["O", 0.4974, 0.9341, 0.5007], ["Mg", 0.0332, 0.7703, 0.3968], ["Sc", 0.3524, 0.8538, 0.8759], ["O", 0.6444, 0.3061, 0.6208], ["Sc", 0.923, 0.905, 0.8184], ["O", 0.1971, 0.3153, 0.2407], ["O", 0.8589, 0.9527, 0.25], ["Sc", 0.462, 0.2922, 0.4124], ["O", 0.3694, 0.6963, 0.4147], ["Mg", 0.2546, 0.5328, 0.835], ["O", 0.9565, 0.1453, 0.3317], ["O", 0.3135, 0.5077, 0.6292], ["O", 0.3958, 0.6964, 0.8693], ["Mg", 0.5544, 0.1032, 0.6505], ["O", 0.2466, 0.8543, 0.3698], ["Sc", 0.4078, 0.5453, 0.7142], ["Sc", 0.3561, 0.9402, 0.4455], ["Sc", 0.5732, 0.1559, 0.3293], ["O", 0.8749, 0.6482, 0.8189], ["Sc", 0.8706, 0.1401, 0.7363], ["O", 0.8482, 0.9698, 0.6407], ["Sc", 0.9859, 0.2813, 0.4906], ["O", 0.5302, 0.0141, 0.3922], ["O", 0.2412, 0.4298, 0.7675], ["O", 0.674, 0.7367, 0.5304], ["Mg", 0.2893, 0.0191, 0.7869], ["Sc", 0.8009, 0.3734, 0.6864], ["O", 0.9533, 0.4555, 0.6253], ["Sc", 0.21, 0.4675, 0.2873], ["Mg", 0.5911, 0.4513, 0.6432], ["O", 0.4282, 0.9769, 0.2835], ["O", 0.7622, 0.1698, 0.6678], ["O", 0.0918, 0.305, 0.5724], ["O", 0.8074, 0.5894, 0.5713], ["O", 0.1588, 0.7729, 0.4668], ["O", 0.5885, 0.8193, 0.3138], ["Mg", 0.7619, 0.0014, 0.3064], ["Mg", 0.7347, 0.63, 0.7592], ["O", 0.2521, 0.8725, 0.6645], ["O", 0.626, 0.6654, 0.6507], ["O", 0.2634, 0.6832, 0.2807], ["Sc", 0.0804, 0.7153, 0.7909], ["O", 0.1632, 0.704, 0.5766], ["O", 0.807, 0.8239, 0.7406], ["O", 0.7417, 0.1681, 0.2999], ["Sc", 0.9077, 0.1755, 0.614], ["Sc", 0.6652, 0.852, 0.6912], ["Sc", 0.262, 0.3024, 0.6157], ["Sc", 0.1882, 0.524, 0.5679], ["O", 0.6519, 0.3551, 0.4964], ["Mg", 0.9272, 0.6962, 0.9002], ["Mg", 0.3193, 0.2793, 0.2916], ["O", 0.7066, 0.9075, 0.4406], ["O", 0.0855, 0.8938, 0.7692], ["O", 0.5547, 0.9785, 0.8569], ["O", 0.2946, 0.836, 0.794], ["Sc", 0.5235, 0.7694, 0.4768], ["O", 0.9782, 0.0983, 0.4828], ["O", 0.2387, 0.2449, 0.4193], ["O", 0.8505, 0.4866, 0.9058], ["O", 0.5171, 0.8946, 0.6462], ["Sc", 0.4191, 0.8319, 0.3405], ["O", 0.3969, 0.3564, 0.6886], ["O", 0.0031, 0.0929, 0.7756], ["O", 0.4007, 0.1846, 0.3358], ["O", 0.3121, 0.0203, 0.874], ["O", 0.4793, 0.0793, 0.735], ["O", 0.3161, 0.2054, 0.7903], ["Sc", 0.8605, 0.8802, 0.4697], ["O", 0.0396, 0.7872, 0.2988], ["O", 0.6352, 0.3065, 0.8209], ["Sc", 0.3868, 0.8562, 0.5797], ["Sc", 0.1468, 0.5902, 0.4318], ["H", 0.8063, 0.8851, 0.2216], ["H", 0.301, 0.7397, 0.2472], ["H", 0.5887, 0.7324, 0.319], ["H", 0.9781, 0.8143, 0.2805], ["H", 0.7636, 0.4195, 0.9233], ["H", 0.1185, 0.947, 0.8931], ["H", 0.1025, 0.6268, 0.8873], ["H", 0.3622, 0.1175, 0.885]]}, "definitions": "The barrier for holes is the channel's valence edge less the insulator's, and that for electrons is the insulator's conduction edge less the channel's. By our own rule, the glass's valence edge passes over one filled level for every 20 anions, which in oxides usually puts it 0.2 to 0.7 eV under the highest, and with nitrogen can put it further. Its conduction edge passes over up to as many empty levels that are spread over fewer than ten atoms.", "run_times": ["r²SCAN and HSE06 on the channel in our DFT code, 2 runs (3 to 12 atoms): 22 to 28 s each on 16 vCPUs (AMD EPYC, Intel Xeon).", "melt, quench and vibrations of the glass with PET-MAD, 6 runs (113 atoms): 2,331 to 2,720 s each on 4 vCPUs (AMD EPYC).", "r²SCAN relaxation of the glass in our DFT code, 6 runs (113 atoms): 90 to 636 s each on 16 vCPUs (AMD EPYC).", "levels of the glass in our DFT code, once with HSE06 and twice with dielectric-dependent PBE0, 6 runs (113 atoms): 336 to 521 s each on 16 vCPUs (AMD EPYC).", "melt and quench of the film with PET-MAD, 16 runs (139 atoms): 885 to 2,662 s each on 4 vCPUs (AMD EPYC, Intel Xeon).", "relaxation of the sheet on the film with PET-MAD and D3, 16 runs (175 atoms): 467 to 805 s each on 4 vCPUs (AMD EPYC).", "r²SCAN+rVV10 relaxation of the stack in our DFT code, 16 runs (175 atoms): 71 to 154 s each on 16 vCPUs (AMD EPYC, Intel Xeon)."]}